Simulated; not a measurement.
{"material": "amorphous SiO₂/largely crystalline HfO₂ with an oxide layer of 75% Sc and 25% Gd", "family": "dipole layers between amorphous silica and largely crystalline hafnia", "design": {"dopant": "Sc", "codopant": "Gd", "share": 25}, "added_cations_1e14_per_cm2": {"Gd": 1.81, "Sc": 5.44}, "method": "Learned potentials made this structure. NEP89 quenched the two films, and PET-MAD relaxed them, and then, with every mass set to 25 u, melted the middle of the stack at 5000 K, held it at 3200 K for 4.5 ps, cooled it to 1400 K in 9 ps and then to 100 K, and relaxed it. r²SCAN in VASP at 420 eV (PAW, Γ point, dipole correction) then relaxed it for up to 12 steps, towards 0.12 eV/Å. Atoms tagged 0 stayed where the potentials put them, and those tagged 2 moved as one body. A threshold shift is the vacuum step of a blank, which is the same stack with a layer of HfO₂, less this stack's. The learned potential is poor for open 4f shells, so it melted Y in place of Gd, and only the DFT relaxation tells the two apart. There Gd is trivalent, with its 4f electrons held in the core, so their levels are left out of the gap. Our DFT code has no PAW file of Eu, Gd or Yb with 4f in the core, so VASP calculated these cells. The undoped ones are our DFT code's.", "check_against_measurements": "This method missed its check: for six elements, differences between mean shifts were 0.32 V off, where 0.25 was allowed and predicting no change gives 0.44. That supports a large change's direction, and not its size. The other quantities are unchecked. Measured with Gd alone, in other stacks: about −0.35 V from a cap of unknown dose, though +0.11 V without the gate's silicon overlayer (Caraveo-Frescas et al., Applied Physics Letters, 2012). Measured with Sc alone, in other stacks: −0.05 V for a whole film of its oxide, with fixed charge taken out (Adachi et al., ECS Transactions 11(4), 157, 2007).", "limits": "There is no silicon channel, gate metal or fixed charge, and the layer was put at the interface by hand. The potentials have no explicit long-range electrostatics. PET-MAD's energies favour large dipoles more than r²SCAN's do, so it probably exaggerates differences between layers. The slab's free faces can set its gap. The melt's height is fixed by an assumed volume for each oxide, which the added thickness mostly repeats.", "note": "This is one small glass. Its step scatters from glass to glass by 0.6 to 1.2 V, depending on the layer, so only the mean of many is a prediction. A state's shares are of its weight inside VASP's PAW spheres, and another division would give other shares.", "zero_of_the_shifts": "The blank only adds HfO₂ to HfO₂, which should shift nothing, yet its vacuum step lies 0.26 ± 0.05 V from that of the stack with no layer, for an unknown cause. So the zero of these shifts is unsure by about that much, and those from the blank were mostly more negative than the measured ones.", "threshold_shift_of_all_cells_V": {"mean": -0.302, "standard_error": 0.073, "cells": 128, "mean_from_the_stack_with_no_layer": -0.037}, "r2SCAN": {"vacuum_step_hafnia_less_silica_eV": -1.639, "slab_gap_eV": 4.198, "highest_filled_state_shares": {"O": 0.94, "Si": 0.0, "Hf": 0.06, "Sc": 0.0, "Gd": 0.0}, "lowest_empty_state_shares": {"O": 0.14, "Si": 0.0, "Hf": 0.84, "Sc": 0.02, "Gd": 0.0}, "threshold_shift_V": 0.046, "largest_force_left_eV_per_angstrom": 0.22, "dopants": {"Gd": {"effective_coordination_number": 5.06, "oxygen_bond_angstrom": 2.273, "share_of_its_oxygens_on_Si": 0.4, "share_of_its_oxygens_on_Hf": 0.6}, "Sc": {"effective_coordination_number": 4.88, "oxygen_bond_angstrom": 2.073, "share_of_its_oxygens_on_Si": 0.4, "share_of_its_oxygens_on_Hf": 0.6}}, "Si_O_Si_bridges": 41, "oxygens_on_one_Si": 14, "O_O_bonds": 0}, "structure_from_the_learned_potentials": {"cell_angstrom": [10.5, 10.5, 29.0], "elements": "O O O Si O Si O Si O O O Si Si O Si O Si O O Si O O O Si Si O O O Si Si O Si O Si O Si O Si O Si O O Si O Si O O O O Si O O O O O O O O O O Si O Si O Si O O O O O Si O O O O O Hf O Hf Hf Hf Hf O O O O Hf O O Hf O O Hf O O Hf O O Hf O O O Hf O O O O Hf O Hf Hf O O O Hf O Hf O Hf O Hf O O Hf O O O O O O O O O O Hf Hf O Hf O Hf O O Hf O O O O Sc O O Gd O O Sc Sc Gd Sc O O Sc O O Sc O", "tags": "00010110010111000001011011011100011010101001101101001010110000110101000111112111221121212222221222112111212122122211121211122221211211212212211211111111111111111111", "positions_angstrom": [[5.747, 2.725, 7.739], [1.735, 3.892, 5.771], [0.318, 4.396, 7.917], [6.216, 3.112, 9.234], [6.294, 5.914, 7.599], [3.85, 4.842, 10.513], [0.068, 4.325, 10.586], [0.259, 4.372, 6.29], [9.318, 0.576, 5.509], [6.371, 5.32, 12.432], [5.131, 6.697, 5.504], [10.132, 10.143, 11.191], [0.871, 4.986, 9.37], [0.719, 0.177, 12.366], [8.843, 1.992, 6.169], [10.344, 5.91, 5.886], [7.461, 5.685, 8.701], [9.013, 8.357, 6.149], [1.593, 8.544, 7.873], [5.19, 9.155, 11.736], [6.5, 4.325, 5.548], [5.285, 9.0, 10.126], [1.59, 0.379, 14.748], [5.953, 2.95, 6.15], [1.346, 8.09, 9.4], [6.193, 7.91, 12.187], [3.918, 0.04, 8.736], [1.365, 4.759, 13.393], [9.344, 6.724, 14.35], [4.071, 8.917, 9.086], [9.634, 3.344, 5.679], [9.035, 6.769, 6.351], [1.346, 0.962, 8.541], [2.669, 3.85, 13.288], [3.574, 4.34, 12.024], [6.416, 5.857, 5.97], [0.466, 9.008, 10.384], [2.049, 9.017, 6.39], [6.552, 1.885, 10.238], [10.226, 0.905, 8.572], [7.179, 6.449, 10.107], [4.352, 7.884, 7.842], [3.193, 3.701, 6.499], [0.732, 6.615, 9.392], [6.125, 6.475, 11.35], [0.735, 9.336, 5.533], [2.851, 8.287, 9.966], [4.619, 6.274, 10.708], [9.304, 1.963, 7.738], [6.503, 1.561, 11.844], [8.743, 6.346, 7.924], [9.842, 10.011, 7.845], [8.008, 7.67, 14.422], [4.4, 3.028, 5.586], [7.951, 1.709, 12.544], [3.531, 5.275, 6.98], [4.951, 3.885, 9.848], [2.499, 4.805, 9.632], [7.236, 1.981, 5.834], [2.794, 10.474, 6.498], [9.833, 9.723, 6.245], [7.792, 6.409, 5.396], [0.999, 1.333, 13.545], [4.091, 1.103, 16.256], [3.943, 6.858, 6.606], [9.813, 0.85, 10.142], [7.516, 4.09, 9.018], [0.23, 7.582, 14.178], [2.828, 7.73, 5.792], [3.059, 2.506, 7.621], [2.815, 0.906, 7.85], [6.119, 10.46, 12.117], [9.18, 10.305, 14.529], [9.237, 1.646, 16.36], [5.848, 8.291, 16.091], [6.79, 0.305, 14.902], [0.52, 5.605, 23.174], [7.924, 3.362, 17.849], [0.5, 5.824, 19.644], [2.369, 0.333, 16.795], [2.271, 8.27, 22.069], [7.518, 5.606, 23.174], [2.238, 10.41, 18.873], [8.885, 9.454, 11.87], [7.52, 6.858, 21.59], [4.141, 7.0, 18.653], [9.269, 8.269, 22.072], [5.834, 8.817, 19.896], [7.517, 4.134, 21.786], [5.766, 3.018, 22.076], [0.518, 9.385, 21.786], [9.267, 4.458, 23.601], [7.52, 0.354, 23.18], [7.517, 1.608, 21.598], [6.59, 0.332, 18.049], [0.519, 0.353, 23.18], [5.773, 9.707, 23.602], [2.269, 4.456, 23.604], [2.231, 3.978, 17.565], [0.645, 9.398, 16.961], [7.522, 9.387, 21.783], [5.8, 4.007, 20.026], [7.731, 4.504, 19.525], [6.91, 3.186, 15.084], [5.764, 1.65, 23.553], [2.118, 5.616, 16.531], [2.267, 6.898, 23.542], [0.536, 9.224, 19.062], [5.769, 6.901, 23.544], [4.018, 5.606, 23.172], [9.733, 2.413, 18.169], [4.015, 4.133, 21.784], [9.267, 9.705, 23.604], [9.27, 1.648, 23.553], [8.289, 1.722, 14.546], [9.301, 8.642, 20.008], [5.63, 4.135, 13.811], [2.266, 1.646, 23.555], [5.609, 10.298, 16.434], [5.766, 4.46, 23.598], [3.862, 8.944, 19.275], [1.462, 2.107, 17.288], [5.825, 5.546, 15.536], [2.267, 3.016, 22.079], [0.518, 6.858, 21.589], [4.019, 6.858, 21.589], [2.271, 9.704, 23.6], [9.572, 0.348, 18.658], [9.271, 6.899, 23.546], [6.852, 5.71, 18.017], [0.316, 4.237, 18.263], [0.518, 1.606, 21.597], [2.152, 8.183, 20.034], [0.565, 7.26, 18.312], [9.267, 3.018, 22.078], [4.304, 5.276, 19.657], [4.016, 1.607, 21.597], [5.772, 8.27, 22.07], [9.135, 5.79, 19.886], [4.021, 0.353, 23.18], [4.023, 9.386, 21.786], [9.126, 3.021, 20.002], [7.639, 9.608, 19.256], [0.519, 4.133, 21.787], [2.583, 8.03, 15.373], [8.155, 8.706, 17.523], [2.4, 4.678, 19.599], [6.234, 4.113, 16.894], [9.424, 6.356, 15.967], [5.506, 2.51, 12.655], [1.94, 8.902, 13.546], [3.73, 3.999, 14.51], [4.27, 4.31, 17.805], [10.243, 4.148, 12.517], [7.726, 9.39, 13.422], [4.145, 6.9, 16.371], [7.418, 7.069, 16.455], [3.895, 9.325, 17.352], [9.145, 5.493, 13.354], [9.312, 10.121, 16.501], [3.818, 9.129, 12.529], [10.22, 2.328, 13.738], [0.871, 7.193, 16.225], [2.198, 2.3, 13.029]]}, "structure_after_r2SCAN": {"cell_angstrom": [10.5, 10.5, 29.0], "elements": "O O O Si O Si O Si O O O Si Si O Si O Si O O Si O O O Si Si O O O Si Si O Si O Si O Si O Si O Si O O Si O Si O O O O Si O O O O O O O O O O Si O Si O Si O O O O O Si O O O O O Hf O Hf Hf Hf Hf O O O O Hf O O Hf O O Hf O O Hf O O Hf O O O Hf O O O O Hf O Hf Hf O O O Hf O Hf O Hf O Hf O O Hf O O O O O O O O O O Hf Hf O Hf O Hf O O Hf O O O O Sc O O Gd O O Sc Sc Gd Sc O O Sc O O Sc O", "tags": "00010110010111000001011011011100011010101001101101001010110000110101000111112111221121212222221222112111212122122211121211122221211211212212211211111111111111111111", "positions_angstrom": [[5.747, 2.725, 7.739], [1.735, 3.892, 5.771], [0.318, 4.396, 7.917], [6.25, 3.087, 9.22], [6.294, 5.914, 7.599], [3.881, 4.793, 10.497], [0.154, 4.207, 10.548], [0.259, 4.372, 6.29], [9.318, 0.576, 5.509], [6.369, 5.283, 12.418], [5.131, 6.697, 5.504], [10.16, 10.078, 11.148], [0.925, 4.93, 9.357], [0.807, 0.066, 12.267], [8.843, 1.992, 6.169], [10.344, 5.91, 5.886], [7.461, 5.685, 8.701], [9.013, 8.357, 6.149], [1.593, 8.544, 7.873], [5.332, 9.189, 11.654], [6.5, 4.325, 5.548], [5.362, 8.984, 10.053], [1.763, 0.162, 14.617], [5.953, 2.95, 6.15], [1.381, 8.045, 9.384], [6.233, 7.881, 12.153], [3.918, 0.04, 8.736], [1.391, 4.516, 13.405], [9.495, 6.456, 14.199], [4.096, 8.923, 9.075], [9.634, 3.344, 5.679], [9.035, 6.769, 6.351], [1.346, 0.962, 8.541], [2.751, 3.704, 13.254], [3.6, 4.279, 11.999], [6.416, 5.857, 5.97], [0.47, 8.937, 10.342], [2.049, 9.017, 6.39], [6.65, 1.834, 10.155], [10.226, 0.905, 8.572], [7.18, 6.439, 10.104], [4.352, 7.884, 7.842], [3.193, 3.701, 6.499], [0.803, 6.559, 9.409], [6.128, 6.436, 11.34], [0.735, 9.336, 5.533], [2.878, 8.286, 9.971], [4.615, 6.246, 10.71], [9.304, 1.963, 7.738], [6.672, 1.534, 11.76], [8.743, 6.346, 7.924], [9.842, 10.011, 7.845], [8.186, 7.427, 14.288], [4.4, 3.028, 5.586], [8.123, 1.819, 12.43], [3.531, 5.275, 6.98], [4.999, 3.843, 9.869], [2.552, 4.747, 9.591], [7.236, 1.981, 5.834], [2.794, 10.474, 6.498], [9.833, 9.723, 6.245], [7.792, 6.409, 5.396], [1.169, 1.159, 13.462], [4.316, 0.95, 16.148], [3.943, 6.858, 6.606], [9.835, 0.818, 10.142], [7.516, 4.09, 9.018], [0.366, 7.307, 13.958], [2.828, 7.73, 5.792], [3.059, 2.506, 7.621], [2.815, 0.906, 7.85], [6.336, 10.43, 12.004], [9.293, 10.12, 14.396], [9.398, 1.457, 16.198], [6.126, 8.153, 15.886], [6.91, 0.168, 14.689], [0.853, 5.381, 22.896], [8.261, 3.264, 17.633], [0.85, 5.584, 19.394], [2.608, 0.126, 16.617], [2.604, 8.046, 21.792], [7.852, 5.382, 22.896], [2.535, 10.211, 18.666], [8.912, 9.38, 11.804], [7.854, 6.634, 21.313], [4.435, 6.796, 18.437], [9.602, 8.045, 21.795], [6.147, 8.616, 19.65], [7.851, 3.91, 21.509], [6.1, 2.794, 21.799], [0.852, 9.161, 21.509], [9.601, 4.234, 23.324], [7.854, 0.13, 22.902], [7.85, 1.384, 21.321], [6.879, 0.132, 17.831], [0.853, 0.129, 22.903], [6.107, 9.483, 23.324], [2.602, 4.232, 23.326], [2.532, 3.743, 17.316], [0.93, 9.185, 16.779], [7.855, 9.163, 21.505], [6.123, 3.749, 19.775], [8.052, 4.35, 19.324], [7.046, 2.982, 14.963], [6.097, 1.426, 23.275], [2.364, 5.434, 16.412], [2.601, 6.674, 23.264], [0.846, 9.009, 18.861], [6.102, 6.677, 23.266], [4.351, 5.382, 22.895], [10.031, 2.234, 17.945], [4.349, 3.909, 21.506], [9.6, 9.481, 23.327], [9.604, 1.424, 23.275], [8.437, 1.541, 14.428], [9.608, 8.457, 19.769], [5.745, 4.0, 13.755], [2.6, 1.422, 23.277], [5.827, 10.133, 16.261], [6.1, 4.236, 23.321], [4.18, 8.722, 19.028], [1.675, 1.883, 17.079], [6.068, 5.364, 15.408], [2.6, 2.792, 21.801], [0.852, 6.634, 21.311], [4.353, 6.634, 21.311], [2.605, 9.48, 23.322], [9.866, 0.163, 18.448], [9.605, 6.675, 23.268], [7.053, 5.543, 17.925], [0.642, 4.016, 18.041], [0.852, 1.382, 21.319], [2.481, 7.978, 19.78], [0.849, 7.062, 18.12], [9.6, 2.794, 21.8], [4.64, 5.038, 19.389], [4.349, 1.383, 21.319], [6.105, 8.046, 21.792], [9.5, 5.577, 19.664], [4.355, 0.129, 22.902], [4.357, 9.162, 21.508], [9.44, 2.825, 19.757], [7.947, 9.449, 19.057], [0.852, 3.909, 21.509], [2.751, 7.805, 15.108], [8.444, 8.515, 17.348], [2.732, 4.448, 19.36], [6.506, 3.897, 16.761], [9.62, 6.115, 15.82], [5.615, 2.433, 12.556], [2.05, 8.701, 13.301], [3.845, 3.857, 14.463], [4.549, 4.081, 17.586], [10.284, 3.866, 12.441], [7.795, 9.164, 13.376], [4.367, 6.742, 16.148], [7.644, 6.882, 16.33], [4.126, 9.092, 17.097], [9.174, 5.196, 13.269], [9.596, 9.925, 16.343], [3.964, 9.224, 12.44], [10.382, 2.113, 13.712], [1.077, 6.96, 16.027], [2.36, 2.136, 12.96]]}, "run_times": ["melt and quench of 2 cells with the learned potential PET-MAD, 64 runs (164 atoms): 2,049 to 6,253 s each on 4 vCPUs (AMD EPYC, Intel Xeon).", "r²SCAN relaxation in VASP, 128 runs (164 atoms): 1,185 to 4,456 s each on 16 vCPUs (AMD EPYC, Intel Xeon).", "HSE06 single point in VASP, 4 runs (164 atoms): 1,251 to 1,996 s each on 16 vCPUs (AMD EPYC, Intel Xeon)."]}